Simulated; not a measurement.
{"formula": "Na3Sn2ClF6", "space_group": "R-3c", "property": "the gap in a hybrid made for molecules, with unscreened exchange at long range", "method": {"name": "a long-range corrected hybrid, starting from the crystal as relaxed in r²SCAN", "program": "dft", "settings": {"hybrid": "LC-wPBE"}, "run_in": "LC-ωPBE", "as_run": ["The DFT code calculated the crystal as relaxed in r²SCAN, with no atom moved, in LC-ωPBE, which has no exact exchange at short range and 100% at long range, on PBE."], "in_general": "CAM-B3LYP (Yanai et al., 2004) and LC-ωPBE (Vydrov and Scuseria, 2006) lack a crystal's screening. Spin–orbit coupling and zero-point motion are left out. Allowing for those, in our tests CAM-B3LYP's gaps were 1 to 3 eV too wide in semiconductors and main-group oxides, and LC-ωPBE's 4 to 5, reaching 5 and 7 with partly filled d shells. CAM-B3LYP was within about 1 eV in alkali halides and alkaline-earth fluorides. The DFT code gives the levels and the moments. Our own scripts find the band edges, taking levels between the k-mesh's points from a like hybrid of shorter range."}, "notes": ["The DFT code calculated the crystal as relaxed in r²SCAN, with no atom moved, in LC-ωPBE, which has no exact exchange at short range and 100% at long range, on PBE."], "structure": {"cell": {"a": 5.722, "c": 42.993}, "sites": [["Na", "6b", 0, 0, 0], ["Na", "12c", 0, 0, 0.1844], ["Sn", "12c", 0, 0, 0.1081], ["Cl", "6a", 0, 0, 0.25], ["F", "36f", 0.0434, 0.418, 0.3069]], "relaxed_in": "r²SCAN", "starting_structure": "a calculated one from the Materials Cloud three-dimensional crystals database, as copied in the data set Massive Atomic Diversity"}, "values": {"band_gap_by_LC-ωPBE_in_eV": 9.15}, "notes_on_the_results": {"notes": ["Band gap (LC-ωPBE): 9.15 eV, indirect, from the zone-boundary point k = (0, 0.5, 1) to a point near k = (0.32, 0.33, 1.12). The least direct gap is 9.43 eV, at a point near k = (0.27, 0.37, 0.93). r²SCAN's own gap is 3.66 eV, and its least direct gap is 3.88 eV. Here k is in the reciprocal axes of the conventional cell."]}, "run_times": {"this_calculation": ["LC-ωPBE single point (24 atoms, 16 k-points): 27 s on 16 vCPUs (AMD EPYC).", "The DFT code, double-range-separated hybrid single point with band energies (24 atoms, 16 k-points, bands at 4 k-points): 77 s on 16 vCPUs (AMD EPYC).", "Together these used 28 vCPU-minutes."]}}